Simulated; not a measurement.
{"material": "amorphous SiO₂/largely crystalline HfO₂ with an oxide layer of 50% Be and 50% Y", "family": "dipole layers between amorphous silica and largely crystalline hafnia", "design": {"dopant": "Be", "codopant": "Y", "share": 50}, "added_cations_1e14_per_cm2": {"Be": 3.63, "Y": 3.63}, "method": "Learned potentials made this structure. NEP89 quenched the two films, and PET-MAD relaxed them, and then, with every mass set to 25 u, melted the middle of the stack at 5000 K, held it at 3200 K for 4.5 ps, cooled it to 1400 K in 9 ps and then to 100 K, and relaxed it. r²SCAN at 500 eV (PAW, Γ point, dipole correction) then relaxed it for up to 12 steps, towards 0.12 eV/Å. Atoms tagged 0 stayed where the potentials put them, and those tagged 2 moved as one body. The undoped stacks' and crystalline oxides' values were calculated beforehand in the DFT code, with the same PAW files. A threshold shift is the vacuum step of a blank, which is the same stack with a layer of HfO₂, less this stack's.", "check_against_measurements": "This method missed its check: for six elements, differences between mean shifts were 0.32 V off, where 0.25 was allowed and predicting no change gives 0.44. That supports a large change's direction, and not its size. The other quantities are unchecked. No measured shift was compared for Be. Measured with Y alone, in other stacks: −0.14 V for 0.1 nm of its oxide, and −0.22 V for 0.7 nm (Zheng et al., IEEE Transactions on Electron Devices, 2022).", "limits": "There is no silicon channel, gate metal or fixed charge, and the layer was put at the interface by hand. The potentials have no explicit long-range electrostatics. PET-MAD's energies favour large dipoles more than r²SCAN's do, so it probably exaggerates differences between layers. The slab's free faces can set its gap. The melt's height is fixed by an assumed volume for each oxide, which the added thickness mostly repeats.", "note": "This is one small glass. Its step scatters from glass to glass by 0.6 to 1.2 V, depending on the layer, so only the mean of many is a prediction. A state's shares are as the DFT code divides it among the atoms, and another division would give other shares.", "zero_of_the_shifts": "The blank only adds HfO₂ to HfO₂, which should shift nothing, yet its vacuum step lies 0.26 ± 0.05 V from that of the stack with no layer, for an unknown cause. So the zero of these shifts is unsure by about that much, and those from the blank were mostly more negative than the measured ones. This layer's mean shift is negative from the blank and positive from the stack with no layer, so the calculation doesn't show which way it moves a threshold.", "threshold_shift_of_all_cells_V": {"mean": -0.148, "standard_error": 0.07, "cells": 128, "mean_from_the_stack_with_no_layer": 0.117}, "r2SCAN": {"vacuum_step_hafnia_less_silica_eV": 0.205, "slab_gap_eV": 4.267, "highest_filled_state_shares": {"Si": 0.0, "O": 0.95, "Hf": 0.05, "Be": 0.0, "Y": 0.0}, "lowest_empty_state_shares": {"Si": 0.01, "O": 0.49, "Hf": 0.46, "Be": 0.0, "Y": 0.03}, "threshold_shift_V": -0.601, "largest_force_left_eV_per_angstrom": 0.106, "dopants": {"Be": {"effective_coordination_number": 3.09, "oxygen_bond_angstrom": 1.559, "share_of_its_oxygens_on_Si": 0.91, "share_of_its_oxygens_on_Hf": 0.18}, "Y": {"effective_coordination_number": 5.84, "oxygen_bond_angstrom": 2.298, "share_of_its_oxygens_on_Si": 0.4, "share_of_its_oxygens_on_Hf": 0.7}}, "Si_O_Si_bridges": 40, "oxygens_on_one_Si": 16, "O_O_bonds": 0}, "structure_from_the_learned_potentials": {"cell_angstrom": [10.5, 10.5, 29.0], "elements": "Si O O Si Si Si Si O O Si Si O Si O O O O O O Si O O Si O O O O Si O Si O Si O O O O O O Si O O O Si O Si O Si Si O Si O Si Si O O Si O O O O O O O Si O Si O O O O O O O O O O Hf O O O O O O Hf Hf O Hf Hf Hf Hf O Hf O O Hf Hf Hf O O O O O O Hf Hf O O O O O O O Hf O O Hf O O O O O Hf O Hf O O O O O O O Hf O Hf O Hf Hf O O O Hf O Hf Hf O Be Be O O O O O Y O Be Y O O O Be Y Y", "tags": "111001111100101010001101100110101000101010111000011100101001101101110101111211211211111112111211211121221121112122111221211122121221121121112211111111111111111111", "positions_angstrom": [[4.494, 2.258, 15.695], [3.032, 5.482, 10.212], [2.514, 10.006, 11.173], [3.596, 3.694, 6.462], [5.059, 10.08, 8.281], [6.803, 4.064, 13.035], [0.868, 5.697, 13.269], [10.25, 2.827, 12.033], [1.261, 0.669, 16.933], [1.428, 8.81, 11.38], [6.963, 6.134, 8.049], [6.933, 4.547, 8.339], [10.242, 6.728, 10.503], [4.485, 0.013, 5.071], [1.895, 2.597, 13.664], [4.47, 0.942, 7.585], [10.143, 1.801, 14.489], [0.477, 1.61, 7.728], [4.698, 9.013, 7.134], [1.615, 8.083, 6.92], [4.619, 6.389, 12.181], [10.142, 5.825, 9.201], [4.222, 6.594, 6.414], [8.176, 3.413, 10.59], [6.809, 7.694, 12.112], [10.227, 4.294, 7.071], [6.672, 10.283, 8.448], [4.116, 10.129, 11.221], [5.457, 3.611, 12.218], [5.058, 1.201, 6.068], [2.446, 5.092, 12.937], [3.952, 9.093, 5.67], [10.09, 10.484, 9.559], [4.401, 7.62, 5.134], [2.312, 8.982, 5.711], [0.42, 6.954, 6.848], [0.758, 7.942, 10.169], [8.428, 6.353, 7.346], [2.986, 4.045, 9.333], [5.656, 6.439, 7.157], [0.301, 5.871, 11.783], [4.059, 3.789, 8.009], [4.894, 2.573, 11.058], [3.447, 3.033, 10.52], [7.256, 3.25, 9.246], [4.502, 2.638, 5.618], [7.608, 0.792, 7.549], [0.862, 3.185, 7.546], [8.03, 2.126, 8.42], [5.341, 7.734, 12.783], [0.244, 9.589, 12.139], [8.723, 2.352, 11.702], [9.959, 5.845, 7.587], [2.048, 3.235, 6.445], [8.823, 7.242, 11.07], [10.395, 0.1, 7.982], [6.775, 7.022, 9.364], [1.39, 3.783, 8.972], [3.802, 5.15, 5.813], [4.559, 9.687, 9.744], [4.662, 1.092, 11.656], [8.996, 0.065, 7.12], [7.758, 2.699, 13.073], [3.11, 6.132, 11.696], [0.916, 9.347, 7.721], [0.306, 2.894, 13.539], [5.894, 2.575, 9.82], [4.665, 9.135, 12.362], [6.688, 1.162, 6.233], [7.41, 6.689, 15.982], [2.917, 7.122, 7.329], [3.658, 2.278, 17.127], [3.596, 7.667, 20.425], [1.505, 3.539, 19.071], [8.358, 8.737, 17.357], [6.765, 0.286, 23.929], [8.504, 5.364, 15.0], [5.166, 7.056, 17.8], [8.695, 6.062, 22.289], [9.896, 5.94, 16.469], [3.836, 10.32, 19.953], [9.959, 4.022, 21.547], [8.566, 3.651, 16.345], [7.286, 10.226, 18.825], [1.639, 7.455, 16.1], [10.451, 5.678, 18.96], [10.097, 10.149, 17.435], [5.751, 5.601, 19.152], [0.153, 2.387, 20.456], [5.292, 5.862, 22.798], [3.32, 9.482, 17.605], [5.626, 2.218, 20.821], [3.991, 3.662, 14.959], [3.605, 9.454, 22.757], [8.223, 8.537, 15.281], [10.381, 5.932, 21.002], [7.631, 7.64, 21.583], [0.439, 8.238, 17.54], [6.451, 1.526, 18.927], [6.581, 8.552, 19.867], [6.677, 4.864, 23.772], [7.713, 5.525, 18.42], [0.397, 7.563, 22.053], [5.525, 9.905, 22.738], [4.59, 8.625, 18.995], [6.387, 3.781, 19.655], [7.439, 2.729, 21.839], [9.208, 7.585, 20.111], [3.812, 2.327, 19.776], [6.224, 6.193, 21.022], [2.017, 2.525, 21.674], [3.728, 5.099, 19.199], [2.769, 0.597, 21.501], [6.09, 7.933, 22.909], [2.499, 8.946, 15.165], [9.034, 6.946, 18.086], [1.326, 3.852, 16.523], [6.41, 0.318, 21.121], [4.651, 4.149, 21.775], [8.4, 0.873, 17.21], [3.538, 6.594, 23.301], [2.943, 4.056, 20.788], [2.991, 6.023, 16.502], [2.866, 0.814, 18.412], [8.574, 9.32, 22.2], [9.918, 0.854, 21.644], [5.443, 4.332, 17.342], [8.93, 2.449, 23.878], [9.349, 10.12, 19.335], [1.866, 5.688, 21.266], [4.485, 1.34, 22.325], [10.275, 4.12, 17.646], [6.082, 2.115, 16.022], [8.207, 0.978, 22.759], [5.82, 9.759, 17.592], [10.189, 9.37, 21.049], [8.331, 4.105, 22.974], [9.34, 2.837, 18.932], [1.338, 0.784, 19.711], [9.851, 9.756, 15.375], [2.488, 7.721, 22.056], [1.484, 9.652, 21.805], [7.097, 3.103, 17.876], [2.983, 4.181, 17.569], [8.66, 0.787, 11.586], [7.358, 7.478, 10.613], [2.907, 3.726, 13.875], [7.844, 5.249, 12.691], [10.492, 4.479, 13.983], [3.886, 0.927, 14.973], [5.266, 7.659, 14.398], [8.824, 7.161, 13.914], [1.485, 0.373, 14.769], [2.357, 7.543, 11.994], [8.155, 6.828, 12.523], [5.239, 5.894, 15.836], [6.945, 9.916, 14.835], [6.559, 4.507, 14.584], [0.972, 6.832, 14.345], [9.825, 10.417, 11.038], [4.741, 9.528, 15.695], [8.037, 1.351, 15.134]]}, "structure_after_r2SCAN": {"cell_angstrom": [10.5, 10.5, 29.0], "elements": "Si O O Si Si Si Si O O Si Si O Si O O O O O O Si O O Si O O O O Si O Si O Si O O O O O O Si O O O Si O Si O Si Si O Si O Si Si O O Si O O O O O O O Si O Si O O O O O O O O O O Hf O O O O O O Hf Hf O Hf Hf Hf Hf O Hf O O Hf Hf Hf O O O O O O Hf Hf O O O O O O O Hf O O Hf O O O O O Hf O Hf O O O O O O O Hf O Hf O Hf Hf O O O Hf O Hf Hf O Be Be O O O O O Y O Be Y O O O Be Y Y", "tags": "111001111100101010001101100110101000101010111000011100101001101101110101111211211211111112111211211121221121112122111221211122121221121121112211111111111111111111", "positions_angstrom": [[4.428, 2.178, 15.478], [3.014, 5.475, 10.173], [2.545, 10.076, 11.203], [3.596, 3.694, 6.462], [5.059, 10.08, 8.281], [6.775, 4.07, 12.888], [0.882, 5.804, 13.286], [10.229, 2.89, 11.873], [1.195, 0.488, 16.665], [1.476, 8.858, 11.37], [6.963, 6.134, 8.049], [6.933, 4.547, 8.339], [10.299, 6.792, 10.476], [4.485, 0.013, 5.071], [1.889, 2.653, 13.432], [4.47, 0.942, 7.585], [10.136, 1.834, 14.277], [0.477, 1.61, 7.728], [4.698, 9.013, 7.134], [1.615, 8.083, 6.92], [4.656, 6.401, 12.01], [10.198, 5.86, 9.19], [4.222, 6.594, 6.414], [8.119, 3.413, 10.542], [6.855, 7.709, 12.049], [10.227, 4.294, 7.071], [6.672, 10.283, 8.448], [4.151, 10.134, 11.212], [5.422, 3.62, 12.101], [5.058, 1.201, 6.068], [2.466, 5.177, 12.912], [3.952, 9.093, 5.67], [10.098, 10.492, 9.558], [4.401, 7.62, 5.134], [2.312, 8.982, 5.711], [0.42, 6.954, 6.848], [0.799, 8.022, 10.141], [8.428, 6.353, 7.346], [2.976, 4.039, 9.324], [5.656, 6.439, 7.157], [0.364, 5.981, 11.77], [4.059, 3.789, 8.009], [4.872, 2.556, 10.985], [3.411, 2.991, 10.481], [7.217, 3.239, 9.214], [4.502, 2.638, 5.618], [7.608, 0.792, 7.549], [0.862, 3.185, 7.546], [8.03, 2.126, 8.42], [5.375, 7.703, 12.682], [0.296, 9.645, 12.146], [8.714, 2.36, 11.629], [9.959, 5.845, 7.587], [2.048, 3.235, 6.445], [8.866, 7.296, 10.993], [10.395, 0.1, 7.982], [6.777, 7.042, 9.342], [1.39, 3.783, 8.972], [3.802, 5.15, 5.813], [4.539, 9.663, 9.726], [4.73, 1.083, 11.609], [8.996, 0.065, 7.12], [7.736, 2.713, 12.967], [3.112, 6.158, 11.643], [0.916, 9.347, 7.721], [0.308, 2.96, 13.375], [5.847, 2.55, 9.725], [4.714, 9.138, 12.341], [6.688, 1.162, 6.233], [7.422, 6.617, 15.85], [2.917, 7.122, 7.329], [3.578, 2.089, 16.897], [3.45, 7.433, 20.183], [1.34, 3.378, 18.821], [8.212, 8.68, 17.121], [6.59, 0.098, 23.664], [8.483, 5.25, 14.856], [5.164, 6.828, 17.66], [8.52, 5.875, 22.024], [9.781, 5.728, 16.32], [3.63, 10.066, 19.649], [9.784, 3.834, 21.283], [8.502, 3.481, 16.084], [7.1, 10.054, 18.559], [1.854, 7.657, 16.097], [10.305, 5.559, 18.725], [9.953, 10.096, 17.216], [5.631, 5.304, 18.955], [-0.021, 2.211, 20.213], [5.118, 5.675, 22.534], [3.066, 9.012, 17.314], [5.463, 2.024, 20.552], [3.904, 3.649, 14.882], [3.43, 9.266, 22.492], [8.145, 8.475, 15.055], [10.203, 5.752, 20.749], [7.456, 7.453, 21.318], [0.27, 8.187, 17.232], [6.239, 1.328, 18.651], [6.419, 8.399, 19.614], [6.502, 4.676, 23.508], [7.592, 5.345, 18.203], [0.222, 7.376, 21.788], [5.35, 9.717, 22.474], [4.453, 8.365, 18.759], [6.351, 3.537, 19.426], [7.264, 2.541, 21.575], [9.03, 7.433, 19.85], [3.614, 2.068, 19.541], [6.076, 6.006, 20.772], [1.842, 2.338, 21.409], [3.603, 4.855, 18.938], [2.594, 0.41, 21.237], [5.916, 7.745, 22.644], [2.525, 9.012, 14.795], [8.848, 6.789, 17.813], [1.246, 3.71, 16.253], [6.235, 0.13, 20.857], [4.476, 3.962, 21.511], [8.219, 0.832, 17.007], [3.363, 6.406, 23.036], [2.757, 3.877, 20.519], [2.972, 5.971, 16.334], [2.732, 0.614, 18.153], [8.398, 9.132, 21.936], [9.742, 0.666, 21.379], [5.366, 4.127, 17.118], [8.755, 2.262, 23.614], [9.167, 10.006, 19.096], [1.691, 5.501, 21.002], [4.31, 1.152, 22.061], [10.214, 3.981, 17.433], [6.011, 1.959, 15.727], [8.032, 0.791, 22.495], [5.56, 9.625, 17.348], [10.007, 9.182, 20.792], [8.156, 3.918, 22.709], [9.185, 2.691, 18.674], [1.177, 0.612, 19.396], [9.631, 9.846, 15.149], [2.313, 7.534, 21.792], [1.309, 9.465, 21.54], [7.076, 2.853, 17.641], [2.921, 4.058, 17.233], [8.672, 0.784, 11.58], [7.401, 7.524, 10.563], [2.87, 3.766, 13.754], [7.802, 5.238, 12.498], [10.482, 4.528, 13.856], [3.792, 0.938, 14.642], [5.272, 7.566, 14.284], [8.87, 7.077, 13.782], [1.433, 0.355, 14.448], [2.415, 7.598, 11.938], [8.185, 6.782, 12.414], [5.216, 5.799, 15.714], [6.865, 9.835, 14.558], [6.509, 4.491, 14.421], [1.016, 6.884, 14.4], [9.838, 10.428, 11.037], [4.706, 9.548, 15.334], [8.04, 1.25, 14.871]]}, "run_times": ["melt and quench of 2 cells with the learned potential PET-MAD, 64 runs (162 atoms): 2,547 to 5,842 s each on 4 vCPUs (AMD EPYC, Intel Xeon).", "r²SCAN relaxation, 128 runs (162 atoms): 96 to 943 s each on 16 vCPUs (AMD EPYC, Intel Xeon).", "HSE06 single point, 4 runs (162 atoms): 410 to 901 s each on 16 vCPUs (AMD EPYC, Intel Xeon)."]}